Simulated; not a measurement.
{"material": "amorphous SiO₂/largely crystalline HfO₂ with an oxide layer of 75% Ta and 25% Mg", "family": "dipole layers between amorphous silica and largely crystalline hafnia", "design": {"dopant": "Mg", "codopant": "Ta", "share": 75}, "added_cations_1e14_per_cm2": {"Mg": 1.81, "Ta": 5.44}, "method": "Learned potentials made this structure. NEP89 quenched the two films, and PET-MAD relaxed them, and then, with every mass set to 25 u, melted the middle of the stack at 5000 K, held it at 3200 K for 4.5 ps, cooled it to 1400 K in 9 ps and then to 100 K, and relaxed it. r²SCAN at 500 eV (PAW, Γ point, dipole correction) then relaxed it for up to 12 steps, towards 0.12 eV/Å. Atoms tagged 0 stayed where the potentials put them, and those tagged 2 moved as one body. The undoped stacks' and crystalline oxides' values were calculated beforehand in the DFT code, with the same PAW files. A threshold shift is the vacuum step of a blank, which is the same stack with a layer of HfO₂, less this stack's.", "check_against_measurements": "This method missed its check: for six elements, differences between mean shifts were 0.32 V off, where 0.25 was allowed and predicting no change gives 0.44. That supports a large change's direction, and not its size. The other quantities are unchecked.", "limits": "There is no silicon channel, gate metal or fixed charge, and the layer was put at the interface by hand. The potentials have no explicit long-range electrostatics. PET-MAD's energies favour large dipoles more than r²SCAN's do, so it probably exaggerates differences between layers. The slab's free faces can set its gap. The melt's height is fixed by an assumed volume for each oxide, which the added thickness mostly repeats.", "note": "This is one small glass. Its step scatters from glass to glass by 0.6 to 1.2 V, depending on the layer, so only the mean of many is a prediction. A state's shares are as the DFT code divides it among the atoms, and another division would give other shares.", "zero_of_the_shifts": "The blank only adds HfO₂ to HfO₂, which should shift nothing, yet its vacuum step lies 0.26 ± 0.05 V from that of the stack with no layer, for an unknown cause. So the zero of these shifts is unsure by about that much, and those from the blank were mostly more negative than the measured ones. This layer's mean shift is negative from the blank and positive from the stack with no layer, so the calculation doesn't show which way it moves a threshold.", "threshold_shift_of_all_cells_V": {"mean": -0.148, "standard_error": 0.067, "cells": 127, "mean_from_the_stack_with_no_layer": 0.116}, "r2SCAN": {"vacuum_step_hafnia_less_silica_eV": -1.402, "slab_gap_eV": 3.625, "highest_filled_state_shares": {"Si": 0.04, "O": 0.95, "Hf": 0.0, "Ta": 0.0, "Mg": 0.01}, "lowest_empty_state_shares": {"Si": 0.01, "O": 0.36, "Hf": 0.04, "Ta": 0.59, "Mg": 0.0}, "threshold_shift_V": -0.74, "largest_force_left_eV_per_angstrom": 0.081, "dopants": {"Mg": {"effective_coordination_number": 3.6, "oxygen_bond_angstrom": 1.967, "share_of_its_oxygens_on_Si": 0.75, "share_of_its_oxygens_on_Hf": 0.12}, "Ta": {"effective_coordination_number": 5.31, "oxygen_bond_angstrom": 1.958, "share_of_its_oxygens_on_Si": 0.39, "share_of_its_oxygens_on_Hf": 0.54}}, "Si_O_Si_bridges": 40, "oxygens_on_one_Si": 16, "O_O_bonds": 0}, "structure_from_the_learned_potentials": {"cell_angstrom": [10.5, 10.5, 29.0], "elements": "Si Si O O O Si O Si Si O O Si O O Si O O O O O O Si O O Si Si Si Si O O O Si O O O O Si O Si O O O O O Si O O O Si O O Si O Si O O Si O O O Si O Si O O O O O Si O Si O Hf O Hf O O O O O O O O O Hf Hf Hf Hf O O O O O O O Hf Hf Hf O O O O O Hf Hf O O O O Hf O Hf O O O Hf O Hf Hf O Hf O O Hf O O O O Hf Hf Hf O Hf O O O O O Hf O Hf O O O Ta O O O Ta O Ta O O O O O Ta Ta O Mg O Mg O Ta O O O O O", "tags": "1101001110111000010010110100001001100010000000110111110001011111001110111111111111212121212221121122212222212222121221221212122121211121211112221111111111111111111111111", "positions_angstrom": [[9.202, 3.531, 15.129], [6.677, 8.986, 9.361], [6.332, 1.3, 5.032], [7.732, 7.533, 15.237], [5.314, 8.679, 8.24], [4.929, 1.329, 5.886], [5.616, 2.461, 10.356], [7.5, 5.395, 9.509], [5.963, 7.608, 12.165], [9.841, 3.925, 6.76], [4.998, 3.798, 12.504], [2.062, 9.982, 15.057], [1.6, 5.108, 9.425], [1.359, 10.039, 5.279], [8.41, 9.022, 7.226], [3.289, 8.158, 5.459], [5.456, 6.79, 6.256], [8.695, 6.13, 10.204], [3.045, 9.826, 7.472], [9.927, 9.384, 6.797], [6.82, 0.061, 9.927], [8.284, 3.799, 7.221], [1.928, 3.039, 11.132], [10.053, 3.889, 11.087], [10.483, 0.13, 5.924], [0.922, 7.633, 13.607], [7.74, 1.018, 5.807], [6.879, 6.454, 6.95], [4.402, 2.863, 5.966], [0.426, 1.409, 6.794], [6.081, 8.746, 13.407], [3.821, 6.833, 6.238], [3.861, 0.31, 5.196], [7.567, 3.741, 11.944], [8.36, 2.271, 15.664], [8.003, 7.577, 6.621], [0.567, 2.962, 7.186], [3.082, 6.84, 7.717], [0.922, 3.776, 10.114], [7.867, 2.301, 6.793], [8.279, 9.181, 8.818], [9.19, 0.723, 5.053], [6.716, 6.516, 8.569], [3.444, 5.372, 5.612], [4.472, 10.071, 8.245], [1.948, 3.514, 6.611], [1.078, 6.608, 14.773], [4.295, 0.104, 9.8], [2.856, 9.693, 5.842], [9.822, 7.492, 13.079], [6.163, 5.023, 10.389], [3.056, 5.679, 8.873], [6.169, 8.168, 10.672], [9.001, 3.0, 11.99], [8.104, 3.951, 8.813], [0.556, 2.949, 8.804], [3.469, 4.04, 6.561], [1.891, 7.442, 12.285], [7.447, 10.14, 6.588], [4.518, 7.014, 12.464], [6.061, 3.708, 11.294], [6.132, 0.69, 12.12], [3.12, 6.455, 11.844], [8.722, 1.483, 11.505], [3.98, 4.497, 8.067], [5.157, 0.792, 7.42], [3.542, 6.363, 10.266], [1.012, 9.187, 14.104], [4.974, 1.064, 10.956], [7.414, 4.981, 6.525], [7.546, 0.342, 11.385], [8.235, 9.49, 11.932], [7.7, 6.518, 19.878], [5.868, 7.279, 17.346], [7.62, 1.198, 19.875], [5.414, 2.045, 17.98], [8.292, 7.491, 18.015], [5.938, 4.938, 16.482], [4.024, 9.956, 18.66], [2.519, 2.17, 20.241], [4.208, 7.037, 15.317], [9.412, 0.211, 20.003], [2.451, 9.572, 23.959], [6.006, 5.385, 20.005], [2.449, 2.888, 22.434], [6.117, 3.819, 18.524], [5.948, 8.136, 22.439], [9.642, 9.212, 18.61], [4.199, 6.733, 21.953], [7.968, 2.59, 18.382], [9.45, 9.568, 23.964], [7.698, 9.255, 22.146], [2.448, 1.511, 23.906], [9.425, 7.871, 20.31], [0.61, 7.759, 18.25], [4.201, 0.222, 23.531], [2.379, 8.781, 18.329], [7.966, 0.432, 16.315], [2.449, 6.762, 23.909], [0.699, 9.255, 22.143], [0.702, 6.734, 21.952], [2.729, 5.051, 12.506], [0.699, 4.005, 22.141], [5.949, 2.888, 22.434], [7.7, 0.221, 23.532], [2.447, 4.32, 23.96], [7.697, 6.735, 21.953], [2.2, 5.199, 20.157], [4.198, 1.484, 21.95], [7.7, 5.471, 23.532], [0.702, 1.483, 21.948], [9.449, 2.887, 22.433], [8.595, 4.991, 15.591], [5.95, 4.316, 23.963], [2.472, 7.809, 20.247], [4.199, 5.472, 23.534], [7.7, 1.483, 21.949], [5.897, 9.175, 18.513], [0.7, 5.471, 23.531], [9.45, 6.758, 23.906], [0.697, 1.432, 19.808], [4.2, 4.006, 22.145], [0.186, 5.212, 18.068], [9.449, 8.137, 22.438], [5.957, 2.711, 20.306], [4.202, 9.258, 22.142], [9.449, 1.507, 23.902], [2.806, 2.812, 14.397], [2.45, 8.138, 22.436], [4.311, 1.404, 19.481], [0.7, 0.222, 23.53], [1.409, 0.906, 15.479], [3.904, 6.058, 19.933], [2.913, 1.98, 17.526], [5.949, 9.566, 23.968], [2.559, 9.115, 16.35], [9.45, 4.318, 23.961], [4.262, 4.644, 18.417], [4.852, 8.911, 15.046], [9.552, 2.721, 20.346], [0.64, 6.413, 19.826], [5.95, 1.506, 23.901], [7.7, 4.006, 22.144], [5.946, 6.757, 23.908], [1.937, 2.606, 16.172], [7.314, 6.841, 12.63], [0.325, 2.583, 18.162], [7.863, 5.048, 18.222], [7.447, 6.345, 16.647], [3.436, 6.966, 18.066], [4.156, 5.754, 16.712], [9.461, 3.341, 13.51], [5.908, 0.157, 20.041], [1.099, 10.204, 18.907], [8.265, 10.086, 14.531], [6.174, 7.975, 20.114], [8.206, 8.515, 13.592], [3.184, 3.169, 12.612], [3.506, 10.096, 14.291], [8.966, 5.961, 12.015], [6.019, 9.868, 16.347], [0.804, 5.502, 16.232], [3.758, 1.477, 11.949], [9.488, 3.872, 18.762], [2.674, 4.647, 16.288], [9.414, 5.253, 20.2], [0.232, 3.61, 15.728], [9.628, 10.114, 16.839], [7.632, 10.205, 18.323]]}, "structure_after_r2SCAN": {"cell_angstrom": [10.5, 10.5, 29.0], "elements": "Si Si O O O Si O Si Si O O Si O O Si O O O O O O Si O O Si Si Si Si O O O Si O O O O Si O Si O O O O O Si O O O Si O O Si O Si O O Si O O O Si O Si O O O O O Si O Si O Hf O Hf O O O O O O O O O Hf Hf Hf Hf O O O O O O O Hf Hf Hf O O O O O Hf Hf O O O O Hf O Hf O O O Hf O Hf Hf O Hf O O Hf O O O O Hf Hf Hf O Hf O O O O O Hf O Hf O O O Ta O O O Ta O Ta O O O O O Ta Ta O Mg O Mg O Ta O O O O O", "tags": "1101001110111000010010110100001001100010000000110111110001011111001110111111111111212121212221121122212222212222121221221212122121211121211112221111111111111111111111111", "positions_angstrom": [[9.783, 3.243, 14.988], [6.682, 8.951, 9.34], [6.332, 1.3, 5.032], [8.323, 7.317, 15.038], [5.314, 8.679, 8.24], [4.929, 1.329, 5.886], [5.922, 2.447, 10.352], [7.617, 5.429, 9.472], [6.347, 7.391, 12.092], [9.841, 3.925, 6.76], [5.206, 3.71, 12.52], [2.704, 9.749, 14.952], [1.724, 5.098, 9.49], [1.359, 10.039, 5.279], [8.41, 9.022, 7.226], [3.289, 8.158, 5.459], [5.456, 6.79, 6.256], [8.905, 6.2, 9.917], [3.045, 9.826, 7.472], [9.927, 9.384, 6.797], [6.819, 0.04, 9.972], [8.284, 3.799, 7.221], [2.036, 2.888, 11.075], [10.203, 3.984, 11.074], [10.483, 0.13, 5.924], [1.364, 7.523, 13.509], [7.74, 1.018, 5.807], [6.879, 6.454, 6.95], [4.402, 2.863, 5.966], [0.426, 1.409, 6.794], [6.52, 8.52, 13.326], [3.821, 6.833, 6.238], [3.861, 0.31, 5.196], [7.804, 3.584, 12.096], [8.874, 2.056, 15.579], [8.003, 7.577, 6.621], [0.567, 2.962, 7.186], [3.082, 6.84, 7.717], [1.072, 3.723, 10.104], [7.867, 2.301, 6.793], [8.279, 9.181, 8.818], [9.19, 0.723, 5.053], [6.716, 6.516, 8.569], [3.444, 5.372, 5.612], [4.472, 10.071, 8.245], [1.948, 3.514, 6.611], [1.48, 6.418, 14.606], [4.394, 0.107, 9.784], [2.856, 9.693, 5.842], [10.303, 7.471, 12.868], [6.461, 5.033, 10.558], [3.14, 5.687, 8.873], [6.331, 8.098, 10.652], [9.254, 2.911, 11.945], [8.104, 3.951, 8.813], [0.556, 2.949, 8.804], [3.469, 4.04, 6.561], [2.374, 7.406, 12.228], [7.447, 10.14, 6.588], [4.947, 6.713, 12.434], [6.332, 3.643, 11.377], [6.464, 0.698, 12.154], [3.502, 6.316, 11.793], [8.983, 1.452, 11.275], [3.98, 4.497, 8.067], [5.157, 0.792, 7.42], [3.812, 6.311, 10.195], [1.522, 9.022, 14.125], [5.326, 0.981, 10.875], [7.414, 4.981, 6.525], [7.813, 0.305, 11.341], [8.548, 9.442, 11.772], [8.522, 6.184, 19.639], [6.636, 6.849, 17.306], [8.375, 0.831, 19.67], [6.41, 1.599, 17.743], [9.116, 7.155, 17.763], [6.705, 4.591, 16.286], [4.758, 9.651, 18.512], [3.336, 1.817, 20.032], [4.954, 6.711, 15.217], [10.212, -0.093, 19.751], [3.29, 9.223, 23.733], [6.886, 4.991, 19.771], [3.288, 2.539, 22.208], [6.988, 3.468, 18.243], [6.788, 7.788, 22.214], [10.415, 8.908, 18.337], [5.038, 6.385, 21.728], [8.856, 2.239, 18.23], [10.29, 9.219, 23.738], [8.538, 8.907, 21.921], [3.288, 1.163, 23.68], [10.25, 7.547, 20.074], [1.4, 7.443, 18.014], [5.04, -0.126, 23.305], [3.158, 8.439, 18.161], [8.512, 0.213, 16.229], [3.289, 6.413, 23.683], [1.538, 8.906, 21.918], [1.541, 6.386, 21.727], [2.96, 4.924, 12.355], [1.538, 3.656, 21.915], [6.788, 2.54, 22.208], [8.54, -0.128, 23.306], [3.286, 3.972, 23.734], [8.537, 6.387, 21.727], [3.055, 4.89, 19.977], [5.037, 1.136, 21.724], [8.539, 5.123, 23.307], [1.541, 1.135, 21.722], [10.289, 2.539, 22.208], [9.216, 4.752, 15.313], [6.79, 3.968, 23.737], [3.27, 7.501, 20.035], [5.038, 5.123, 23.309], [8.54, 1.135, 21.723], [6.62, 8.824, 18.375], [1.539, 5.122, 23.306], [10.289, 6.41, 23.681], [1.522, 1.074, 19.606], [5.039, 3.657, 21.92], [1.074, 4.886, 17.895], [10.289, 7.789, 22.212], [6.762, 2.361, 20.065], [5.042, 8.909, 21.916], [10.289, 1.159, 23.676], [3.052, 2.607, 14.282], [3.29, 7.789, 22.211], [5.129, 1.104, 19.242], [1.54, -0.126, 23.304], [2.101, 0.601, 15.587], [4.775, 5.692, 19.724], [3.827, 1.734, 17.377], [6.788, 9.217, 23.742], [3.382, 8.787, 16.138], [10.289, 3.97, 23.735], [5.09, 4.244, 18.242], [5.334, 8.672, 15.002], [10.485, 2.436, 20.113], [1.482, 6.1, 19.613], [6.79, 1.157, 23.675], [8.539, 3.657, 21.918], [6.786, 6.408, 23.683], [2.555, 2.316, 16.245], [7.801, 6.732, 12.407], [1.256, 2.256, 17.928], [8.724, 4.696, 17.971], [8.191, 6.064, 16.407], [4.205, 6.607, 17.896], [4.92, 5.384, 16.551], [9.964, 2.948, 13.389], [6.662, -0.2, 19.885], [1.87, 9.89, 18.604], [8.688, 9.929, 14.402], [6.957, 7.592, 19.949], [8.633, 8.395, 13.404], [3.395, 3.017, 12.523], [4.071, 9.89, 14.092], [9.518, 5.998, 11.641], [6.612, 9.496, 16.28], [1.517, 5.2, 15.99], [4.078, 1.403, 11.861], [10.339, 3.578, 18.548], [3.366, 4.342, 16.176], [10.236, 4.932, 19.98], [0.766, 3.332, 15.666], [10.231, 9.911, 16.625], [8.358, 9.802, 18.192]]}, "run_times": ["melt and quench of 2 cells with the learned potential PET-MAD, 64 runs (169 atoms): 2,224 to 4,476 s each on 4 vCPUs (AMD EPYC, Intel Xeon).", "r²SCAN relaxation, 128 runs (169 atoms): 119 to 1,225 s each on 16 vCPUs (AMD EPYC, Intel Xeon).", "HSE06 single point, 4 runs (169 atoms): 440 to 830 s each on 16 vCPUs (AMD EPYC, Intel Xeon)."]}